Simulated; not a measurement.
{"series": "XPS shifts: perfect cells of amorphous In–Ga–Zn oxide (In:Ga:Zn = 1:2:1)", "what_changes": "the cell, or the atom", "about": "These values are gathered from the members' own records, and the series may have further members that aren't given here. A pair of members is compared in the methods that have both. The methods disagree on it if two put it in opposite orders, each by more than any stated margin, and it's otherwise too close to tell if one is within that margin. Signs are counted likewise. A percentage is null where the mean size is within the margin. Agreement between methods doesn't show that they're right.", "quantities": [{"quantity": "the binding energy of O 1s less In 3d's, less the same in crystalline In₂O₃, in eV", "methods_and_checks": ["Plane-wave PAW DFT in VASP 6.6.1, with the potentials In_d, Ga_d_GW, Zn, O and H, at 450 eV, in a periodic amorphous cell of about 72 metal atoms, made self-consistent at the one k-point (¼, ¼, ¼). Each run begins with a rough one in PBEsol, which in a charged cell gives a BRMIX warning, as it starts from neutral atoms. Every run is a single point at a structure that r²SCAN relaxed in our DFT code, in a cell that a learned potential had quenched. r²SCAN and LAK are meta-GGAs, and HSE06 is a screened hybrid. A shift is a core electron's binding energy, as XPS sees it, less its element's mean in the perfect cell. An initial-state shift has no hole, and is that of the depth of r²SCAN's 1s level, for the metals too. A shift with the hole comes from the cost in total energy of taking an electron from one atom's O 1s, In 3d, Ga 2p or Zn 2p shell and out of the cell, while the valence electrons relax, without spin, and the atoms and the other core electrons are held. That cost less the 1s level's depth is set against its mean over eight O, or two atoms of that metal, drawn at random from the perfect cell, and the difference is added to the initial-state shift. So a cell's drawn atoms of one element have the same mean shift in every method, and the methods' agreement on the metals is partly by construction. The crystals were relaxed in r²SCAN in VASP, and then run likewise. In, Ga and Zn count as bonded to O within 2.65, 2.35 and 2.5 Å, and to H within 2.45, 2.2 and 2.25, and H to O within 1.3. An initial-state shift can have the wrong sign beside a defect: in our first 450 or so defects, r²SCAN's hole added 0.4 to 1.0 eV at a hydroxyl, and took 0.3 to 1.0 eV from a metal with trapped electrons, 0.2 ± 0.1 from a hydride's metal and 0.1 ± 0.2 from an O beside a vacancy. Beside a charged defect that was alone, with no free carriers, the shifts would be roughly 0.2 eV higher for each positive charge and lower for each negative one, which can be 100% of them, and that isn't added. The few drawn atoms leave the zero of the shifts with a hole unsure by about 0.04 eV, or 8% of a shift of 0.5 eV. In five defects' cells, a cutoff of 600 eV or four k-points moved r²SCAN's shifts by at most 0.01 eV, or 2% of their mean size. Between gases, such shifts were within about 5% of those of PySCF with all electrons, though each metal had only two or three gases. No larger cell was tried, and no second code has repeated a film. Against hydroxyls' measured O 1s shifts in eight crystalline hydroxides and oxyhydroxides, r²SCAN's were 14% (0.16 eV) off on average, mostly too small, which passes our bar of 25%. LAK's and HSE06's were 12% off. In amorphous InGaZnO₄, ZnGa₂O₄ and ZnAl₂O₄, seven separations of O 1s from a metal's line, less the same in that metal's own oxide, were 92% (0.23 eV) off in r²SCAN, which misses that bar, though the sources themselves scatter by 0.1 to 0.3 eV. The shifts of metal–metal bonds in GaSe and InSe had the right sign and were 33% too small, but are too few for a test. No shift at a vacancy or a hydride was checked."], "members": [{"member": "cell 1", "r²SCAN": 0.2, "LAK": 0.21, "HSE06": 0.18}, {"member": "cell 2", "r²SCAN": 0.08, "LAK": 0.07, "HSE06": 0.04}, {"member": "cell 3", "r²SCAN": 0.2, "LAK": 0.2, "HSE06": 0.17}, {"member": "cell 4", "r²SCAN": 0.13, "LAK": 0.12, "HSE06": 0.09}, {"member": "cell 5", "r²SCAN": 0.31, "LAK": 0.31, "HSE06": 0.31}, {"member": "cell 6", "r²SCAN": 0.2, "LAK": 0.21, "HSE06": 0.15}, {"member": "cell 7", "r²SCAN": 0.29, "LAK": 0.28, "HSE06": 0.26}, {"member": "cell 8", "r²SCAN": 0.24, "LAK": 0.24, "HSE06": 0.2}], "agreement": {"margin": 0.05, "all methods": {"on_each_member's_sign": {"agree": 7, "disagree": 0, "too_close_to_tell": 1}, "on_each_pair's_order": {"agree": 19, "disagree": 0, "too_close_to_tell": 9}}, "LAK against r²SCAN": {"on_each_member's_sign": {"agree": 8, "disagree": 0}, "on_each_pair's_order": {"agree": 19, "disagree": 0, "too_close_to_tell": 9}, "mean_difference": -0.00125, "mean_absolute_difference_as_percent_of_the_mean_size": 3.0, "mean_absolute_difference_in_changes_between_members_as_percent_of_their_mean_size": 10.7}, "HSE06 against r²SCAN": {"on_each_member's_sign": {"agree": 7, "disagree": 0, "too_close_to_tell": 1}, "on_each_pair's_order": {"agree": 19, "disagree": 0, "too_close_to_tell": 9}, "mean_difference": -0.0312, "mean_absolute_difference_as_percent_of_the_mean_size": 15.2, "mean_absolute_difference_in_changes_between_members_as_percent_of_their_mean_size": 19.4}}}, {"quantity": "the binding energy of O 1s less Ga 2p's, less the same in crystalline β-Ga₂O₃, in eV", "methods_and_checks": ["Plane-wave PAW DFT in VASP 6.6.1, with the potentials In_d, Ga_d_GW, Zn, O and H, at 450 eV, in a periodic amorphous cell of about 72 metal atoms, made self-consistent at the one k-point (¼, ¼, ¼). Each run begins with a rough one in PBEsol, which in a charged cell gives a BRMIX warning, as it starts from neutral atoms. Every run is a single point at a structure that r²SCAN relaxed in our DFT code, in a cell that a learned potential had quenched. r²SCAN and LAK are meta-GGAs, and HSE06 is a screened hybrid. A shift is a core electron's binding energy, as XPS sees it, less its element's mean in the perfect cell. An initial-state shift has no hole, and is that of the depth of r²SCAN's 1s level, for the metals too. A shift with the hole comes from the cost in total energy of taking an electron from one atom's O 1s, In 3d, Ga 2p or Zn 2p shell and out of the cell, while the valence electrons relax, without spin, and the atoms and the other core electrons are held. That cost less the 1s level's depth is set against its mean over eight O, or two atoms of that metal, drawn at random from the perfect cell, and the difference is added to the initial-state shift. So a cell's drawn atoms of one element have the same mean shift in every method, and the methods' agreement on the metals is partly by construction. The crystals were relaxed in r²SCAN in VASP, and then run likewise. In, Ga and Zn count as bonded to O within 2.65, 2.35 and 2.5 Å, and to H within 2.45, 2.2 and 2.25, and H to O within 1.3. An initial-state shift can have the wrong sign beside a defect: in our first 450 or so defects, r²SCAN's hole added 0.4 to 1.0 eV at a hydroxyl, and took 0.3 to 1.0 eV from a metal with trapped electrons, 0.2 ± 0.1 from a hydride's metal and 0.1 ± 0.2 from an O beside a vacancy. Beside a charged defect that was alone, with no free carriers, the shifts would be roughly 0.2 eV higher for each positive charge and lower for each negative one, which can be 100% of them, and that isn't added. The few drawn atoms leave the zero of the shifts with a hole unsure by about 0.04 eV, or 8% of a shift of 0.5 eV. In five defects' cells, a cutoff of 600 eV or four k-points moved r²SCAN's shifts by at most 0.01 eV, or 2% of their mean size. Between gases, such shifts were within about 5% of those of PySCF with all electrons, though each metal had only two or three gases. No larger cell was tried, and no second code has repeated a film. Against hydroxyls' measured O 1s shifts in eight crystalline hydroxides and oxyhydroxides, r²SCAN's were 14% (0.16 eV) off on average, mostly too small, which passes our bar of 25%. LAK's and HSE06's were 12% off. In amorphous InGaZnO₄, ZnGa₂O₄ and ZnAl₂O₄, seven separations of O 1s from a metal's line, less the same in that metal's own oxide, were 92% (0.23 eV) off in r²SCAN, which misses that bar, though the sources themselves scatter by 0.1 to 0.3 eV. The shifts of metal–metal bonds in GaSe and InSe had the right sign and were 33% too small, but are too few for a test. No shift at a vacancy or a hydride was checked."], "members": [{"member": "cell 1", "r²SCAN": -0.2, "LAK": -0.16, "HSE06": -0.21}, {"member": "cell 2", "r²SCAN": -0.27, "LAK": -0.27, "HSE06": -0.27}, {"member": "cell 3", "r²SCAN": -0.27, "LAK": -0.25, "HSE06": -0.27}, {"member": "cell 4", "r²SCAN": -0.24, "LAK": -0.22, "HSE06": -0.25}, {"member": "cell 5", "r²SCAN": -0.19, "LAK": -0.17, "HSE06": -0.21}, {"member": "cell 6", "r²SCAN": -0.28, "LAK": -0.24, "HSE06": -0.29}, {"member": "cell 7", "r²SCAN": -0.15, "LAK": -0.16, "HSE06": -0.16}, {"member": "cell 8", "r²SCAN": -0.26, "LAK": -0.25, "HSE06": -0.25}], "agreement": {"margin": 0.05, "all methods": {"on_each_member's_sign": {"agree": 8, "disagree": 0}, "on_each_pair's_order": {"agree": 11, "disagree": 0, "too_close_to_tell": 17}}, "LAK against r²SCAN": {"on_each_member's_sign": {"agree": 8, "disagree": 0}, "on_each_pair's_order": {"agree": 13, "disagree": 0, "too_close_to_tell": 15}, "mean_difference": 0.0175, "mean_absolute_difference_as_percent_of_the_mean_size": 8.6, "mean_absolute_difference_in_changes_between_members_as_percent_of_their_mean_size": 37.7}, "HSE06 against r²SCAN": {"on_each_member's_sign": {"agree": 8, "disagree": 0}, "on_each_pair's_order": {"agree": 11, "disagree": 0, "too_close_to_tell": 17}, "mean_difference": -0.00625, "mean_absolute_difference_as_percent_of_the_mean_size": 3.8, "mean_absolute_difference_in_changes_between_members_as_percent_of_their_mean_size": 18.8}}}, {"quantity": "the binding energy of O 1s less Zn 2p's, less the same in crystalline ZnO, in eV", "methods_and_checks": ["Plane-wave PAW DFT in VASP 6.6.1, with the potentials In_d, Ga_d_GW, Zn, O and H, at 450 eV, in a periodic amorphous cell of about 72 metal atoms, made self-consistent at the one k-point (¼, ¼, ¼). Each run begins with a rough one in PBEsol, which in a charged cell gives a BRMIX warning, as it starts from neutral atoms. Every run is a single point at a structure that r²SCAN relaxed in our DFT code, in a cell that a learned potential had quenched. r²SCAN and LAK are meta-GGAs, and HSE06 is a screened hybrid. A shift is a core electron's binding energy, as XPS sees it, less its element's mean in the perfect cell. An initial-state shift has no hole, and is that of the depth of r²SCAN's 1s level, for the metals too. A shift with the hole comes from the cost in total energy of taking an electron from one atom's O 1s, In 3d, Ga 2p or Zn 2p shell and out of the cell, while the valence electrons relax, without spin, and the atoms and the other core electrons are held. That cost less the 1s level's depth is set against its mean over eight O, or two atoms of that metal, drawn at random from the perfect cell, and the difference is added to the initial-state shift. So a cell's drawn atoms of one element have the same mean shift in every method, and the methods' agreement on the metals is partly by construction. The crystals were relaxed in r²SCAN in VASP, and then run likewise. In, Ga and Zn count as bonded to O within 2.65, 2.35 and 2.5 Å, and to H within 2.45, 2.2 and 2.25, and H to O within 1.3. An initial-state shift can have the wrong sign beside a defect: in our first 450 or so defects, r²SCAN's hole added 0.4 to 1.0 eV at a hydroxyl, and took 0.3 to 1.0 eV from a metal with trapped electrons, 0.2 ± 0.1 from a hydride's metal and 0.1 ± 0.2 from an O beside a vacancy. Beside a charged defect that was alone, with no free carriers, the shifts would be roughly 0.2 eV higher for each positive charge and lower for each negative one, which can be 100% of them, and that isn't added. The few drawn atoms leave the zero of the shifts with a hole unsure by about 0.04 eV, or 8% of a shift of 0.5 eV. In five defects' cells, a cutoff of 600 eV or four k-points moved r²SCAN's shifts by at most 0.01 eV, or 2% of their mean size. Between gases, such shifts were within about 5% of those of PySCF with all electrons, though each metal had only two or three gases. No larger cell was tried, and no second code has repeated a film. Against hydroxyls' measured O 1s shifts in eight crystalline hydroxides and oxyhydroxides, r²SCAN's were 14% (0.16 eV) off on average, mostly too small, which passes our bar of 25%. LAK's and HSE06's were 12% off. In amorphous InGaZnO₄, ZnGa₂O₄ and ZnAl₂O₄, seven separations of O 1s from a metal's line, less the same in that metal's own oxide, were 92% (0.23 eV) off in r²SCAN, which misses that bar, though the sources themselves scatter by 0.1 to 0.3 eV. The shifts of metal–metal bonds in GaSe and InSe had the right sign and were 33% too small, but are too few for a test. No shift at a vacancy or a hydride was checked."], "members": [{"member": "cell 1", "r²SCAN": -0.23, "LAK": -0.2, "HSE06": -0.18}, {"member": "cell 2", "r²SCAN": -0.36, "LAK": -0.37, "HSE06": -0.32}, {"member": "cell 3", "r²SCAN": -0.18, "LAK": -0.14, "HSE06": -0.13}, {"member": "cell 4", "r²SCAN": -0.25, "LAK": -0.18, "HSE06": -0.21}, {"member": "cell 5", "r²SCAN": -0.27, "LAK": -0.28, "HSE06": -0.25}, {"member": "cell 6", "r²SCAN": -0.33, "LAK": -0.28, "HSE06": -0.3}, {"member": "cell 7", "r²SCAN": -0.23, "LAK": -0.21, "HSE06": -0.18}, {"member": "cell 8", "r²SCAN": -0.29, "LAK": -0.26, "HSE06": -0.26}], "agreement": {"margin": 0.05, "all methods": {"on_each_member's_sign": {"agree": 8, "disagree": 0}, "on_each_pair's_order": {"agree": 13, "disagree": 0, "too_close_to_tell": 15}}, "LAK against r²SCAN": {"on_each_member's_sign": {"agree": 8, "disagree": 0}, "on_each_pair's_order": {"agree": 13, "disagree": 0, "too_close_to_tell": 15}, "mean_difference": 0.0275, "mean_absolute_difference_as_percent_of_the_mean_size": 12.1, "mean_absolute_difference_in_changes_between_members_as_percent_of_their_mean_size": 46.9}, "HSE06 against r²SCAN": {"on_each_member's_sign": {"agree": 8, "disagree": 0}, "on_each_pair's_order": {"agree": 15, "disagree": 0, "too_close_to_tell": 13}, "mean_difference": 0.0388, "mean_absolute_difference_as_percent_of_the_mean_size": 14.5, "mean_absolute_difference_in_changes_between_members_as_percent_of_their_mean_size": 18.9}}}, {"quantity": "the Ga 2p shift of an atom drawn at random, with the hole, in eV", "methods_and_checks": ["Plane-wave PAW DFT in VASP 6.6.1, with the potentials In_d, Ga_d_GW, Zn, O and H, at 450 eV, in a periodic amorphous cell of about 72 metal atoms, made self-consistent at the one k-point (¼, ¼, ¼). Each run begins with a rough one in PBEsol, which in a charged cell gives a BRMIX warning, as it starts from neutral atoms. Every run is a single point at a structure that r²SCAN relaxed in our DFT code, in a cell that a learned potential had quenched. r²SCAN and LAK are meta-GGAs, and HSE06 is a screened hybrid. A shift is a core electron's binding energy, as XPS sees it, less its element's mean in the perfect cell. An initial-state shift has no hole, and is that of the depth of r²SCAN's 1s level, for the metals too. A shift with the hole comes from the cost in total energy of taking an electron from one atom's O 1s, In 3d, Ga 2p or Zn 2p shell and out of the cell, while the valence electrons relax, without spin, and the atoms and the other core electrons are held. That cost less the 1s level's depth is set against its mean over eight O, or two atoms of that metal, drawn at random from the perfect cell, and the difference is added to the initial-state shift. So a cell's drawn atoms of one element have the same mean shift in every method, and the methods' agreement on the metals is partly by construction. The crystals were relaxed in r²SCAN in VASP, and then run likewise. In, Ga and Zn count as bonded to O within 2.65, 2.35 and 2.5 Å, and to H within 2.45, 2.2 and 2.25, and H to O within 1.3. An initial-state shift can have the wrong sign beside a defect: in our first 450 or so defects, r²SCAN's hole added 0.4 to 1.0 eV at a hydroxyl, and took 0.3 to 1.0 eV from a metal with trapped electrons, 0.2 ± 0.1 from a hydride's metal and 0.1 ± 0.2 from an O beside a vacancy. Beside a charged defect that was alone, with no free carriers, the shifts would be roughly 0.2 eV higher for each positive charge and lower for each negative one, which can be 100% of them, and that isn't added. The few drawn atoms leave the zero of the shifts with a hole unsure by about 0.04 eV, or 8% of a shift of 0.5 eV. In five defects' cells, a cutoff of 600 eV or four k-points moved r²SCAN's shifts by at most 0.01 eV, or 2% of their mean size. Between gases, such shifts were within about 5% of those of PySCF with all electrons, though each metal had only two or three gases. No larger cell was tried, and no second code has repeated a film. Against hydroxyls' measured O 1s shifts in eight crystalline hydroxides and oxyhydroxides, r²SCAN's were 14% (0.16 eV) off on average, mostly too small, which passes our bar of 25%. LAK's and HSE06's were 12% off. In amorphous InGaZnO₄, ZnGa₂O₄ and ZnAl₂O₄, seven separations of O 1s from a metal's line, less the same in that metal's own oxide, were 92% (0.23 eV) off in r²SCAN, which misses that bar, though the sources themselves scatter by 0.1 to 0.3 eV. The shifts of metal–metal bonds in GaSe and InSe had the right sign and were 33% too small, but are too few for a test. No shift at a vacancy or a hydride was checked."], "members": [{"member": "cell 1, Ga 33 (4 O)", "r²SCAN": 0.0, "LAK": 0.01, "HSE06": 0.01}, {"member": "cell 1, Ga 53 (4 O)", "r²SCAN": 0.08, "LAK": 0.08, "HSE06": 0.08}, {"member": "cell 2, Ga 27 (5 O)", "r²SCAN": -0.07, "LAK": -0.05, "HSE06": -0.07}, {"member": "cell 2, Ga 47 (4 O)", "r²SCAN": 0.09, "LAK": 0.07, "HSE06": 0.1}, {"member": "cell 3, Ga 18 (4 O)", "r²SCAN": -0.02, "LAK": -0.04, "HSE06": -0.02}, {"member": "cell 3, Ga 39 (5 O)", "r²SCAN": 0.34, "LAK": 0.35, "HSE06": 0.34}, {"member": "cell 4, Ga 20 (4 O)", "r²SCAN": -0.02, "LAK": -0.03, "HSE06": -0.03}, {"member": "cell 4, Ga 29 (4 O)", "r²SCAN": 0.32, "LAK": 0.33, "HSE06": 0.33}, {"member": "cell 5, Ga 36 (4 O)", "r²SCAN": 0.53, "LAK": 0.54, "HSE06": 0.54}, {"member": "cell 5, Ga 40 (4 O)", "r²SCAN": 0.21, "LAK": 0.2, "HSE06": 0.2}, {"member": "cell 6, Ga 24 (5 O)", "r²SCAN": -0.33, "LAK": -0.32, "HSE06": -0.34}, {"member": "cell 6, Ga 41 (4 O)", "r²SCAN": 0.2, "LAK": 0.19, "HSE06": 0.22}, {"member": "cell 7, Ga 19 (4 O)", "r²SCAN": 0.24, "LAK": 0.22, "HSE06": 0.25}, {"member": "cell 7, Ga 26 (5 O)", "r²SCAN": 0.07, "LAK": 0.09, "HSE06": 0.06}, {"member": "cell 8, Ga 35 (5 O)", "r²SCAN": 0.27, "LAK": 0.31, "HSE06": 0.28}, {"member": "cell 8, Ga 46 (4 O)", "r²SCAN": -0.22, "LAK": -0.26, "HSE06": -0.23}], "agreement": {"margin": 0.05, "all methods": {"on_each_member's_sign": {"agree": 12, "disagree": 0, "too_close_to_tell": 4}, "on_each_pair's_order": {"agree": 104, "disagree": 0, "too_close_to_tell": 16}}, "LAK against r²SCAN": {"on_each_member's_sign": {"agree": 12, "disagree": 0, "too_close_to_tell": 4}, "on_each_pair's_order": {"agree": 105, "disagree": 0, "too_close_to_tell": 15}, "mean_difference": 0.0, "mean_absolute_difference_as_percent_of_the_mean_size": 8.6, "mean_absolute_difference_in_changes_between_members_as_percent_of_their_mean_size": 9.0}, "HSE06 against r²SCAN": {"on_each_member's_sign": {"agree": 13, "disagree": 0, "too_close_to_tell": 3}, "on_each_pair's_order": {"agree": 105, "disagree": 0, "too_close_to_tell": 15}, "mean_difference": 0.00188, "mean_absolute_difference_as_percent_of_the_mean_size": 4.3, "mean_absolute_difference_in_changes_between_members_as_percent_of_their_mean_size": 4.4}}}, {"quantity": "the In 3d shift of an atom drawn at random, with the hole, in eV", "methods_and_checks": ["Plane-wave PAW DFT in VASP 6.6.1, with the potentials In_d, Ga_d_GW, Zn, O and H, at 450 eV, in a periodic amorphous cell of about 72 metal atoms, made self-consistent at the one k-point (¼, ¼, ¼). Each run begins with a rough one in PBEsol, which in a charged cell gives a BRMIX warning, as it starts from neutral atoms. Every run is a single point at a structure that r²SCAN relaxed in our DFT code, in a cell that a learned potential had quenched. r²SCAN and LAK are meta-GGAs, and HSE06 is a screened hybrid. A shift is a core electron's binding energy, as XPS sees it, less its element's mean in the perfect cell. An initial-state shift has no hole, and is that of the depth of r²SCAN's 1s level, for the metals too. A shift with the hole comes from the cost in total energy of taking an electron from one atom's O 1s, In 3d, Ga 2p or Zn 2p shell and out of the cell, while the valence electrons relax, without spin, and the atoms and the other core electrons are held. That cost less the 1s level's depth is set against its mean over eight O, or two atoms of that metal, drawn at random from the perfect cell, and the difference is added to the initial-state shift. So a cell's drawn atoms of one element have the same mean shift in every method, and the methods' agreement on the metals is partly by construction. The crystals were relaxed in r²SCAN in VASP, and then run likewise. In, Ga and Zn count as bonded to O within 2.65, 2.35 and 2.5 Å, and to H within 2.45, 2.2 and 2.25, and H to O within 1.3. An initial-state shift can have the wrong sign beside a defect: in our first 450 or so defects, r²SCAN's hole added 0.4 to 1.0 eV at a hydroxyl, and took 0.3 to 1.0 eV from a metal with trapped electrons, 0.2 ± 0.1 from a hydride's metal and 0.1 ± 0.2 from an O beside a vacancy. Beside a charged defect that was alone, with no free carriers, the shifts would be roughly 0.2 eV higher for each positive charge and lower for each negative one, which can be 100% of them, and that isn't added. The few drawn atoms leave the zero of the shifts with a hole unsure by about 0.04 eV, or 8% of a shift of 0.5 eV. In five defects' cells, a cutoff of 600 eV or four k-points moved r²SCAN's shifts by at most 0.01 eV, or 2% of their mean size. Between gases, such shifts were within about 5% of those of PySCF with all electrons, though each metal had only two or three gases. No larger cell was tried, and no second code has repeated a film. Against hydroxyls' measured O 1s shifts in eight crystalline hydroxides and oxyhydroxides, r²SCAN's were 14% (0.16 eV) off on average, mostly too small, which passes our bar of 25%. LAK's and HSE06's were 12% off. In amorphous InGaZnO₄, ZnGa₂O₄ and ZnAl₂O₄, seven separations of O 1s from a metal's line, less the same in that metal's own oxide, were 92% (0.23 eV) off in r²SCAN, which misses that bar, though the sources themselves scatter by 0.1 to 0.3 eV. The shifts of metal–metal bonds in GaSe and InSe had the right sign and were 33% too small, but are too few for a test. No shift at a vacancy or a hydride was checked."], "members": [{"member": "cell 1, In 11 (5 O)", "r²SCAN": 0.09, "LAK": 0.09, "HSE06": 0.11}, {"member": "cell 1, In 7 (6 O)", "r²SCAN": -0.56, "LAK": -0.56, "HSE06": -0.58}, {"member": "cell 2, In 14 (5 O)", "r²SCAN": 0.16, "LAK": 0.14, "HSE06": 0.17}, {"member": "cell 2, In 6 (6 O)", "r²SCAN": 0.05, "LAK": 0.07, "HSE06": 0.04}, {"member": "cell 3, In 12 (5 O)", "r²SCAN": 0.02, "LAK": 0.01, "HSE06": 0.0}, {"member": "cell 3, In 7 (5 O)", "r²SCAN": 0.36, "LAK": 0.36, "HSE06": 0.37}, {"member": "cell 4, In 0 (6 O)", "r²SCAN": -0.29, "LAK": -0.32, "HSE06": -0.31}, {"member": "cell 4, In 13 (5 O)", "r²SCAN": 0.59, "LAK": 0.62, "HSE06": 0.62}, {"member": "cell 5, In 11 (7 O)", "r²SCAN": -0.14, "LAK": -0.11, "HSE06": -0.14}, {"member": "cell 5, In 5 (6 O)", "r²SCAN": -0.42, "LAK": -0.44, "HSE06": -0.41}, {"member": "cell 6, In 0 (5 O)", "r²SCAN": 0.03, "LAK": 0.03, "HSE06": 0.02}, {"member": "cell 6, In 2 (5 O)", "r²SCAN": 0.21, "LAK": 0.22, "HSE06": 0.22}, {"member": "cell 7, In 13 (6 O)", "r²SCAN": 0.6, "LAK": 0.63, "HSE06": 0.62}, {"member": "cell 7, In 17 (6 O)", "r²SCAN": -0.38, "LAK": -0.4, "HSE06": -0.4}, {"member": "cell 8, In 3 (5 O)", "r²SCAN": 0.4, "LAK": 0.39, "HSE06": 0.41}, {"member": "cell 8, In 9 (6 O)", "r²SCAN": 0.07, "LAK": 0.08, "HSE06": 0.06}], "agreement": {"margin": 0.05, "all methods": {"on_each_member's_sign": {"agree": 13, "disagree": 0, "too_close_to_tell": 3}, "on_each_pair's_order": {"agree": 107, "disagree": 0, "too_close_to_tell": 13}}, "LAK against r²SCAN": {"on_each_member's_sign": {"agree": 13, "disagree": 0, "too_close_to_tell": 3}, "on_each_pair's_order": {"agree": 107, "disagree": 0, "too_close_to_tell": 13}, "mean_difference": 0.00125, "mean_absolute_difference_as_percent_of_the_mean_size": 5.5, "mean_absolute_difference_in_changes_between_members_as_percent_of_their_mean_size": 5.6}, "HSE06 against r²SCAN": {"on_each_member's_sign": {"agree": 13, "disagree": 0, "too_close_to_tell": 3}, "on_each_pair's_order": {"agree": 108, "disagree": 0, "too_close_to_tell": 12}, "mean_difference": 0.000625, "mean_absolute_difference_as_percent_of_the_mean_size": 5.3, "mean_absolute_difference_in_changes_between_members_as_percent_of_their_mean_size": 4.7}}}, {"quantity": "the O 1s shift of an atom drawn at random, with the hole, in eV", "methods_and_checks": ["Plane-wave PAW DFT in VASP 6.6.1, with the potentials In_d, Ga_d_GW, Zn, O and H, at 450 eV, in a periodic amorphous cell of about 72 metal atoms, made self-consistent at the one k-point (¼, ¼, ¼). Each run begins with a rough one in PBEsol, which in a charged cell gives a BRMIX warning, as it starts from neutral atoms. Every run is a single point at a structure that r²SCAN relaxed in our DFT code, in a cell that a learned potential had quenched. r²SCAN and LAK are meta-GGAs, and HSE06 is a screened hybrid. A shift is a core electron's binding energy, as XPS sees it, less its element's mean in the perfect cell. An initial-state shift has no hole, and is that of the depth of r²SCAN's 1s level, for the metals too. A shift with the hole comes from the cost in total energy of taking an electron from one atom's O 1s, In 3d, Ga 2p or Zn 2p shell and out of the cell, while the valence electrons relax, without spin, and the atoms and the other core electrons are held. That cost less the 1s level's depth is set against its mean over eight O, or two atoms of that metal, drawn at random from the perfect cell, and the difference is added to the initial-state shift. So a cell's drawn atoms of one element have the same mean shift in every method, and the methods' agreement on the metals is partly by construction. The crystals were relaxed in r²SCAN in VASP, and then run likewise. In, Ga and Zn count as bonded to O within 2.65, 2.35 and 2.5 Å, and to H within 2.45, 2.2 and 2.25, and H to O within 1.3. An initial-state shift can have the wrong sign beside a defect: in our first 450 or so defects, r²SCAN's hole added 0.4 to 1.0 eV at a hydroxyl, and took 0.3 to 1.0 eV from a metal with trapped electrons, 0.2 ± 0.1 from a hydride's metal and 0.1 ± 0.2 from an O beside a vacancy. Beside a charged defect that was alone, with no free carriers, the shifts would be roughly 0.2 eV higher for each positive charge and lower for each negative one, which can be 100% of them, and that isn't added. The few drawn atoms leave the zero of the shifts with a hole unsure by about 0.04 eV, or 8% of a shift of 0.5 eV. In five defects' cells, a cutoff of 600 eV or four k-points moved r²SCAN's shifts by at most 0.01 eV, or 2% of their mean size. Between gases, such shifts were within about 5% of those of PySCF with all electrons, though each metal had only two or three gases. No larger cell was tried, and no second code has repeated a film. Against hydroxyls' measured O 1s shifts in eight crystalline hydroxides and oxyhydroxides, r²SCAN's were 14% (0.16 eV) off on average, mostly too small, which passes our bar of 25%. LAK's and HSE06's were 12% off. In amorphous InGaZnO₄, ZnGa₂O₄ and ZnAl₂O₄, seven separations of O 1s from a metal's line, less the same in that metal's own oxide, were 92% (0.23 eV) off in r²SCAN, which misses that bar, though the sources themselves scatter by 0.1 to 0.3 eV. The shifts of metal–metal bonds in GaSe and InSe had the right sign and were 33% too small, but are too few for a test. No shift at a vacancy or a hydride was checked."], "members": [{"member": "cell 1, O 104 (In2Zn)", "r²SCAN": -0.52, "LAK": -0.54, "HSE06": -0.53}, {"member": "cell 1, O 106 (In2Ga)", "r²SCAN": -0.38, "LAK": -0.36, "HSE06": -0.4}, {"member": "cell 1, O 140 (Ga3)", "r²SCAN": 0.93, "LAK": 0.93, "HSE06": 0.96}, {"member": "cell 1, O 156 (InGa2)", "r²SCAN": 0.65, "LAK": 0.67, "HSE06": 0.68}, {"member": "cell 1, O 160 (Ga2Zn2)", "r²SCAN": -0.11, "LAK": -0.13, "HSE06": -0.12}, {"member": "cell 1, O 170 (In3)", "r²SCAN": -0.84, "LAK": -0.84, "HSE06": -0.86}, {"member": "cell 1, O 81 (InGa2)", "r²SCAN": -0.21, "LAK": -0.22, "HSE06": -0.21}, {"member": "cell 1, O 86 (Ga2Zn)", "r²SCAN": 0.23, "LAK": 0.22, "HSE06": 0.21}, {"member": "cell 2, O 144 (InGaZn)", "r²SCAN": -0.67, "LAK": -0.68, "HSE06": -0.71}, {"member": "cell 2, O 155 (In2Ga)", "r²SCAN": -0.39, "LAK": -0.4, "HSE06": -0.37}, {"member": "cell 2, O 156 (In2GaZn)", "r²SCAN": -0.1, "LAK": -0.11, "HSE06": -0.11}, {"member": "cell 2, O 159 (GaZn3)", "r²SCAN": 0.28, "LAK": 0.29, "HSE06": 0.27}, {"member": "cell 2, O 167 (InGaZn)", "r²SCAN": 0.04, "LAK": 0.04, "HSE06": 0.03}, {"member": "cell 2, O 168 (InGa2)", "r²SCAN": 0.28, "LAK": 0.31, "HSE06": 0.29}, {"member": "cell 2, O 74 (InGaZn2)", "r²SCAN": 0.63, "LAK": 0.63, "HSE06": 0.65}, {"member": "cell 2, O 75 (InGa2Zn)", "r²SCAN": 0.32, "LAK": 0.3, "HSE06": 0.33}, {"member": "cell 3, O 109 (InGa2)", "r²SCAN": 0.47, "LAK": 0.48, "HSE06": 0.48}, {"member": "cell 3, O 111 (Ga2Zn)", "r²SCAN": -0.06, "LAK": -0.06, "HSE06": -0.08}, {"member": "cell 3, O 114 (In2GaZn)", "r²SCAN": -0.13, "LAK": -0.13, "HSE06": -0.14}, {"member": "cell 3, O 121 (In4)", "r²SCAN": -0.22, "LAK": -0.23, "HSE06": -0.2}, {"member": "cell 3, O 122 (Ga3)", "r²SCAN": 0.46, "LAK": 0.47, "HSE06": 0.47}, {"member": "cell 3, O 140 (InGa2Zn)", "r²SCAN": 0.62, "LAK": 0.62, "HSE06": 0.63}, {"member": "cell 3, O 146 (InGaZn)", "r²SCAN": 0.08, "LAK": 0.1, "HSE06": 0.07}, {"member": "cell 3, O 152 (In2GaZn)", "r²SCAN": -0.36, "LAK": -0.39, "HSE06": -0.37}, {"member": "cell 4, O 100 (InGa2)", "r²SCAN": 0.23, "LAK": 0.25, "HSE06": 0.24}, {"member": "cell 4, O 115 (GaZn2)", "r²SCAN": -0.24, "LAK": -0.26, "HSE06": -0.29}, {"member": "cell 4, O 131 (Ga2Zn)", "r²SCAN": -0.03, "LAK": -0.05, "HSE06": -0.07}, {"member": "cell 4, O 165 (InGa2Zn)", "r²SCAN": 0.73, "LAK": 0.73, "HSE06": 0.76}, {"member": "cell 4, O 170 (In2Ga)", "r²SCAN": -0.04, "LAK": -0.04, "HSE06": -0.02}, {"member": "cell 4, O 81 (In3Ga)", "r²SCAN": 0.23, "LAK": 0.25, "HSE06": 0.25}, {"member": "cell 4, O 91 (In2Ga)", "r²SCAN": -0.43, "LAK": -0.41, "HSE06": -0.43}, {"member": "cell 4, O 97 (In2GaZn)", "r²SCAN": 0.52, "LAK": 0.52, "HSE06": 0.54}, {"member": "cell 5, O 110 (Ga2Zn)", "r²SCAN": 0.01, "LAK": 0.01, "HSE06": 0.01}, {"member": "cell 5, O 118 (In2Ga2)", "r²SCAN": 0.66, "LAK": 0.66, "HSE06": 0.7}, {"member": "cell 5, O 143 (InGaZn2)", "r²SCAN": -0.3, "LAK": -0.3, "HSE06": -0.33}, {"member": "cell 5, O 146 (InGaZn2)", "r²SCAN": -0.51, "LAK": -0.54, "HSE06": -0.54}, {"member": "cell 5, O 167 (InGa2)", "r²SCAN": 0.07, "LAK": 0.09, "HSE06": 0.08}, {"member": "cell 5, O 79 (Ga2Zn)", "r²SCAN": 0.22, "LAK": 0.22, "HSE06": 0.23}, {"member": "cell 5, O 83 (InGa2)", "r²SCAN": 0.47, "LAK": 0.5, "HSE06": 0.48}, {"member": "cell 5, O 94 (In2Ga)", "r²SCAN": -0.62, "LAK": -0.64, "HSE06": -0.63}, {"member": "cell 6, O 100 (InGaZn)", "r²SCAN": -0.61, "LAK": -0.61, "HSE06": -0.62}, {"member": "cell 6, O 104 (InGaZn2)", "r²SCAN": 0.01, "LAK": 0.01, "HSE06": -0.01}, {"member": "cell 6, O 121 (InGa2)", "r²SCAN": -0.18, "LAK": -0.17, "HSE06": -0.19}, {"member": "cell 6, O 140 (InGa2)", "r²SCAN": -0.26, "LAK": -0.26, "HSE06": -0.26}, {"member": "cell 6, O 149 (InGaZn)", "r²SCAN": 0.07, "LAK": 0.06, "HSE06": 0.07}, {"member": "cell 6, O 158 (InGa2)", "r²SCAN": 0.04, "LAK": 0.05, "HSE06": 0.05}, {"member": "cell 6, O 86 (InGa2)", "r²SCAN": -0.09, "LAK": -0.09, "HSE06": -0.08}, {"member": "cell 6, O 99 (InGaZn)", "r²SCAN": -0.22, "LAK": -0.23, "HSE06": -0.21}, {"member": "cell 7, O 110 (InGaZn)", "r²SCAN": -0.36, "LAK": -0.37, "HSE06": -0.39}, {"member": "cell 7, O 121 (InGa2)", "r²SCAN": -0.14, "LAK": -0.14, "HSE06": -0.14}, {"member": "cell 7, O 140 (In2GaZn)", "r²SCAN": -0.72, "LAK": -0.73, "HSE06": -0.74}, {"member": "cell 7, O 149 (Ga2Zn)", "r²SCAN": 0.91, "LAK": 0.93, "HSE06": 0.94}, {"member": "cell 7, O 170 (In2Ga)", "r²SCAN": -0.2, "LAK": -0.19, "HSE06": -0.18}, {"member": "cell 7, O 74 (InGa2)", "r²SCAN": -0.2, "LAK": -0.19, "HSE06": -0.21}, {"member": "cell 7, O 80 (GaZn3)", "r²SCAN": 0.83, "LAK": 0.8, "HSE06": 0.84}, {"member": "cell 7, O 93 (InGa2)", "r²SCAN": -0.58, "LAK": -0.58, "HSE06": -0.59}, {"member": "cell 8, O 106 (Ga3)", "r²SCAN": 0.21, "LAK": 0.22, "HSE06": 0.22}, {"member": "cell 8, O 127 (Ga2)", "r²SCAN": 0.3, "LAK": 0.32, "HSE06": 0.32}, {"member": "cell 8, O 136 (InGa2Zn)", "r²SCAN": -0.27, "LAK": -0.29, "HSE06": -0.27}, {"member": "cell 8, O 160 (InGaZn)", "r²SCAN": -0.09, "LAK": -0.06, "HSE06": -0.1}, {"member": "cell 8, O 164 (Ga2Zn2)", "r²SCAN": 0.74, "LAK": 0.74, "HSE06": 0.76}, {"member": "cell 8, O 168 (GaZn2)", "r²SCAN": 0.05, "LAK": 0.06, "HSE06": 0.04}, {"member": "cell 8, O 77 (In2GaZn)", "r²SCAN": -0.24, "LAK": -0.27, "HSE06": -0.24}, {"member": "cell 8, O 87 (In2Ga)", "r²SCAN": -0.52, "LAK": -0.52, "HSE06": -0.53}], "agreement": {"margin": 0.05, "all methods": {"on_each_member's_sign": {"agree": 57, "disagree": 0, "too_close_to_tell": 7}, "on_each_pair's_order": {"agree": 1849, "disagree": 0, "too_close_to_tell": 167}}, "LAK against r²SCAN": {"on_each_member's_sign": {"agree": 57, "disagree": 0, "too_close_to_tell": 7}, "on_each_pair's_order": {"agree": 1859, "disagree": 0, "too_close_to_tell": 157}, "mean_difference": 0.0, "mean_absolute_difference_as_percent_of_the_mean_size": 3.3, "mean_absolute_difference_in_changes_between_members_as_percent_of_their_mean_size": 3.5}, "HSE06 against r²SCAN": {"on_each_member's_sign": {"agree": 57, "disagree": 0, "too_close_to_tell": 7}, "on_each_pair's_order": {"agree": 1859, "disagree": 0, "too_close_to_tell": 157}, "mean_difference": -0.000313, "mean_absolute_difference_as_percent_of_the_mean_size": 4.4, "mean_absolute_difference_in_changes_between_members_as_percent_of_their_mean_size": 4.3}}}, {"quantity": "the Zn 2p shift of an atom drawn at random, with the hole, in eV", "methods_and_checks": ["Plane-wave PAW DFT in VASP 6.6.1, with the potentials In_d, Ga_d_GW, Zn, O and H, at 450 eV, in a periodic amorphous cell of about 72 metal atoms, made self-consistent at the one k-point (¼, ¼, ¼). Each run begins with a rough one in PBEsol, which in a charged cell gives a BRMIX warning, as it starts from neutral atoms. Every run is a single point at a structure that r²SCAN relaxed in our DFT code, in a cell that a learned potential had quenched. r²SCAN and LAK are meta-GGAs, and HSE06 is a screened hybrid. A shift is a core electron's binding energy, as XPS sees it, less its element's mean in the perfect cell. An initial-state shift has no hole, and is that of the depth of r²SCAN's 1s level, for the metals too. A shift with the hole comes from the cost in total energy of taking an electron from one atom's O 1s, In 3d, Ga 2p or Zn 2p shell and out of the cell, while the valence electrons relax, without spin, and the atoms and the other core electrons are held. That cost less the 1s level's depth is set against its mean over eight O, or two atoms of that metal, drawn at random from the perfect cell, and the difference is added to the initial-state shift. So a cell's drawn atoms of one element have the same mean shift in every method, and the methods' agreement on the metals is partly by construction. The crystals were relaxed in r²SCAN in VASP, and then run likewise. In, Ga and Zn count as bonded to O within 2.65, 2.35 and 2.5 Å, and to H within 2.45, 2.2 and 2.25, and H to O within 1.3. An initial-state shift can have the wrong sign beside a defect: in our first 450 or so defects, r²SCAN's hole added 0.4 to 1.0 eV at a hydroxyl, and took 0.3 to 1.0 eV from a metal with trapped electrons, 0.2 ± 0.1 from a hydride's metal and 0.1 ± 0.2 from an O beside a vacancy. Beside a charged defect that was alone, with no free carriers, the shifts would be roughly 0.2 eV higher for each positive charge and lower for each negative one, which can be 100% of them, and that isn't added. The few drawn atoms leave the zero of the shifts with a hole unsure by about 0.04 eV, or 8% of a shift of 0.5 eV. In five defects' cells, a cutoff of 600 eV or four k-points moved r²SCAN's shifts by at most 0.01 eV, or 2% of their mean size. Between gases, such shifts were within about 5% of those of PySCF with all electrons, though each metal had only two or three gases. No larger cell was tried, and no second code has repeated a film. Against hydroxyls' measured O 1s shifts in eight crystalline hydroxides and oxyhydroxides, r²SCAN's were 14% (0.16 eV) off on average, mostly too small, which passes our bar of 25%. LAK's and HSE06's were 12% off. In amorphous InGaZnO₄, ZnGa₂O₄ and ZnAl₂O₄, seven separations of O 1s from a metal's line, less the same in that metal's own oxide, were 92% (0.23 eV) off in r²SCAN, which misses that bar, though the sources themselves scatter by 0.1 to 0.3 eV. The shifts of metal–metal bonds in GaSe and InSe had the right sign and were 33% too small, but are too few for a test. No shift at a vacancy or a hydride was checked."], "members": [{"member": "cell 1, Zn 56 (5 O)", "r²SCAN": -0.16, "LAK": -0.15, "HSE06": -0.18}, {"member": "cell 1, Zn 67 (4 O)", "r²SCAN": 0.07, "LAK": 0.06, "HSE06": 0.09}, {"member": "cell 2, Zn 68 (5 O)", "r²SCAN": -0.13, "LAK": -0.15, "HSE06": -0.14}, {"member": "cell 2, Zn 69 (4 O)", "r²SCAN": 0.21, "LAK": 0.22, "HSE06": 0.21}, {"member": "cell 3, Zn 69 (4 O)", "r²SCAN": -0.01, "LAK": 0.0, "HSE06": 0.01}, {"member": "cell 3, Zn 71 (4 O)", "r²SCAN": -0.42, "LAK": -0.42, "HSE06": -0.43}, {"member": "cell 4, Zn 67 (4 O)", "r²SCAN": -0.24, "LAK": -0.26, "HSE06": -0.25}, {"member": "cell 4, Zn 71 (4 O)", "r²SCAN": 0.16, "LAK": 0.19, "HSE06": 0.17}, {"member": "cell 5, Zn 55 (4 O)", "r²SCAN": 0.62, "LAK": 0.63, "HSE06": 0.64}, {"member": "cell 5, Zn 69 (5 O)", "r²SCAN": -0.43, "LAK": -0.45, "HSE06": -0.46}, {"member": "cell 6, Zn 55 (4 O)", "r²SCAN": 0.02, "LAK": 0.05, "HSE06": 0.02}, {"member": "cell 6, Zn 59 (4 O)", "r²SCAN": -0.45, "LAK": -0.48, "HSE06": -0.45}, {"member": "cell 7, Zn 59 (4 O)", "r²SCAN": 0.15, "LAK": 0.15, "HSE06": 0.15}, {"member": "cell 7, Zn 64 (4 O)", "r²SCAN": -0.12, "LAK": -0.12, "HSE06": -0.11}, {"member": "cell 8, Zn 63 (4 O)", "r²SCAN": 0.19, "LAK": 0.19, "HSE06": 0.19}, {"member": "cell 8, Zn 71 (3 O)", "r²SCAN": 0.11, "LAK": 0.1, "HSE06": 0.1}], "agreement": {"margin": 0.05, "all methods": {"on_each_member's_sign": {"agree": 14, "disagree": 0, "too_close_to_tell": 2}, "on_each_pair's_order": {"agree": 103, "disagree": 0, "too_close_to_tell": 17}}, "LAK against r²SCAN": {"on_each_member's_sign": {"agree": 14, "disagree": 0, "too_close_to_tell": 2}, "on_each_pair's_order": {"agree": 103, "disagree": 0, "too_close_to_tell": 17}, "mean_difference": -0.000625, "mean_absolute_difference_as_percent_of_the_mean_size": 6.0, "mean_absolute_difference_in_changes_between_members_as_percent_of_their_mean_size": 6.2}, "HSE06 against r²SCAN": {"on_each_member's_sign": {"agree": 14, "disagree": 0, "too_close_to_tell": 2}, "on_each_pair's_order": {"agree": 104, "disagree": 0, "too_close_to_tell": 16}, "mean_difference": -0.000625, "mean_absolute_difference_as_percent_of_the_mean_size": 4.9, "mean_absolute_difference_in_changes_between_members_as_percent_of_their_mean_size": 5.1}}}]}